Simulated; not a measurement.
{"formula": "LiBaSb", "space_group": "P6_3/mmc", "property": "large polarons", "method": {"name": "r²SCAN+rVV10, by Fröhlich's model and Feynman's solution of it, from the band masses, the Born charges and the vibrations at Γ, with the response to a field in r²SCAN", "program": "dft", "known_error": "In our tests on six simple semiconductors and halides, the electrons' coupling lay within 20% of the value that follows from measurements in five (listed by Devreese, arXiv:cond-mat/0004497) and was half of it in CuCl (whose measured phonon we took from memory), and holes, edges of d or f bands and compounds of Pb, Bi or Po weren't tested."}, "notes": ["Spin–orbit coupling is left out. Where an edge is made of the levels of Sb, other than s levels, it can change that carrier's mass severalfold, and the other values change with the mass.", "Masses are in electron masses, at the polar phonons' energy from each band edge, and α is the Fröhlich coupling. The model leaves out short-range forces, which can trap a carrier whatever its α.", "The remaining notes are on the crystal's structure and ground state.", "Without spin–orbit coupling, a narrow gap in r²SCAN+rVV10 of a compound of Sb, Te, Hg or Tl can be too wide as well as too narrow.", "With spin–orbit coupling a gap in r²SCAN+rVV10 is usually too narrow, so it needn't be nearer the real one than the gap without."], "caution": "Some of these results are doubtful; see the notes after them.", "values": {"electron_frohlich_coupling": 1.23, "electron_polaron_binding_meV": 22, "electron_polaron_mass_m_e": 0.49, "hole_frohlich_coupling": 1.01, "hole_polaron_binding_meV": 18, "hole_polaron_mass_m_e": 0.38, "mean_longitudinal_polar_phonon_meV": 18}, "structure": {"cell": {"a": 4.905, "c": 9.107}, "sites": [["Li", "2c", "1/3", "2/3", 0.25], ["Ba", "2a", 0, 0, 0], ["Sb", "2d", "1/3", "2/3", 0.75]], "relaxed_in": "r²SCAN+rVV10", "starting_structure": "a measured one from the Crystallography Open Database"}, "ground_state": {"method": "r²SCAN+rVV10", "program": "dft", "energy_above_hull_meV_per_atom": 0, "magnetic_order": "none"}, "notes_on_the_results": {"notes": ["ε∞ is 8.53 and ε₀ is 19.3, and 1/ε∞ − 1/ε₀, as a mean over directions, is 0.0640. The longitudinal polar modes that screen most lie between 15 and 42 meV.", "Electrons, at M: the conductivity mass is 0.37, and α uses ⟨√m⟩² = 0.46. Summed over the polar modes, α is 1.23, and with a mean phonon of 18 meV the length √(ħ/2mω) is 21.8 Å. The polaron is bound by 21.9 meV, and its mass is 0.49. With the band's anisotropy, the coupling is taken to add to the polaron's mass as α = 1.53 would in a round band. By direction and band, the masses run from about 0.17 to 1.0 or more, so one mass stands for them only roughly.", "Holes, at Γ: the conductivity mass is 0.31, and α uses ⟨√m⟩² = 0.32, over 3 bands. Summed over the polar modes, α is 1.01, and with a mean phonon of 18 meV the length √(ħ/2mω) is 25.9 Å. The polaron is bound by 18.2 meV, and its mass is 0.38. With the band's anisotropy, the coupling is taken to add to the polaron's mass as α = 1.22 would in a round band. By direction and band, the masses run from about 0.12 to 0.60 or more, so one mass stands for them only roughly.", "With so narrow a calculated gap, ε∞ and a light band's mass can be far off, and the polarons' values with them."]}, "run_times": {"this_property": ["r²SCAN+rVV10 finite-difference Γ-point phonons with their ground state (6 atoms, 196 k-points): 23 s on 16 vCPUs (AMD EPYC).", "r²SCAN DFPT permittivity and Born charges with their ground state (6 atoms, 196 k-points, further k-points of its own for the field's response): 65 s on 4 vCPUs (Intel Xeon Platinum 8259CL).", "r²SCAN+rVV10 single point with band energies, 2 runs (6 atoms, 75 k-points): 9 s (bands at 42 k-points) and 10 s (bands at 49 k-points) on 4 vCPUs (AMD EPYC).", "Together these used 12 vCPU-minutes."]}}